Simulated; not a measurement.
{"formula": "K3Nd2SmSe6", "space_group": "C2/m", "property": "effective masses", "method": {"name": "r²SCAN+rVV10 without spin–orbit coupling or phonons, as the bare bands' conductivity masses, averaged over each edge's carriers at 300 K", "program": "Our DFT code and BoltzTraP2 26.3.1", "known_error": "We have no test with 4f electrons in the core, and in our tests against HSE06 with spin–orbit coupling, r²SCAN's mean masses were 8% off for the electrons of 12 semiconductors and 13% off for the holes of nine, which were mostly too light."}, "notes": ["A carrier's mass is the harmonic mean over directions.", "The distance to the next band is the least at one k-point, among the states within 0.1 eV of the edge.", "Real 4f levels, which are left out, can lie within the gap, and then take the place of a band edge.", "Spin–orbit coupling splits a degenerate valence top, and can make the holes' density-of-states mass lighter.", "Coordinates of k are in the reciprocal axes of the conventional cell.", "The remaining notes are on the crystal's structure and ground state.", "Nd and Sm are calculated as trivalent, with their 4f electrons held in the core, so those moments and levels are left out. Their PAW files are pslibrary's, regenerated with an added f projector that was set by agreement with VASP.", "Sm's empty 4f level may really lie below the conduction band, and narrow the gap.", "The gap in r²SCAN+rVV10 is usually too narrow, unless a real 4f level lies inside it."], "structure": {"cell": {"a": 7.436, "b": 12.878, "c": 7.963, "beta": 108.14}, "sites": [["K", "2a", 0, 0, 0], ["K", "4g", 0, 0.3327, 0], ["Nd", "4h", 0, 0.1666, 0.5], ["Sm", "2d", 0, 0.5, 0.5], ["Se", "4i", 0.2412, 0, 0.7137], ["Se", "8j", 0.2363, 0.3349, 0.7135]], "relaxed_in": "r²SCAN+rVV10", "starting_structure": "a calculated one from the Alexandria database"}, "values": {"electron_mass_mₑ": 0.53, "electron_masses_by_direction_mₑ": {"along b": 0.46, "along a": 0.46, "normal to the ab plane": 0.72}, "electron_density_of_states_mass_mₑ": 1.3, "effective_density_of_conduction_states_at_300_K_per_cm3": 3.8e+19, "conduction_bottom_at": "zone-boundary point k = (0, 1, 0)", "distance_to_the_next_conduction_band_eV": 0.36, "hole_mass_mₑ": 0.73, "hole_masses_by_direction_mₑ": {"along b": 0.54, "along a": 0.54, "normal to the ab plane": 2.7}, "hole_density_of_states_mass_mₑ": 1.4, "effective_density_of_valence_states_at_300_K_per_cm3": 4.1e+19, "valence_top_at": "Γ", "distance_to_the_next_valence_band_eV": 0.0}, "ground_state": {"method": "r²SCAN+rVV10", "program": "our DFT code", "energy_above_hull_meV_per_atom": 0, "magnetic_order_without_4f_moments": "none"}, "notes_on_the_results": {"notes": ["Two bands meet at the valence top, to within 5 meV."]}, "run_times": {"this_property": ["Our DFT code, r²SCAN+rVV10 single point with band energies, 6 runs (12 atoms, 3×3×3 k-mesh): from 7 s (bands at 53 k-points) to 37 s (bands at 320 k-points) on 16 vCPUs, summing to 2.0 min.", "BoltzTraP2, band interpolation and Boltzmann transport (12 atoms, 6 bands, 768 irreducible k-points): 33 s on 4 vCPUs (AMD EPYC).", "Together these used 35 vCPU-minutes."]}}